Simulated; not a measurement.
{"formula": "NaMgF3", "space_group": "Pnma", "property": "the elastic constants, and the bulk, shear and Young's moduli", "method": {"name": "small strains, starting from the crystal as relaxed in AM05", "program": "VASP 6.6.1", "run_in": "AM05", "as_run": ["VASP strained the relaxed crystal, in AM05."], "in_general": "The cell is strained slightly along each independent direction, its atoms are relaxed, and the elastic constants are read from the stresses, in the ground state's own method and magnetic order. The moduli are Hill's means for a dense polycrystal at 0 K. They say how a perfect crystal gives at first, and nothing of when it yields or breaks. Our DFT code, VASP or ABINIT gives the forces and stresses, and our own scripts fit the constants to them. Outside our DFT code they also relax the atoms, and they correct VASP's stress for its cutoff."}, "notes": ["VASP strained the relaxed crystal, in AM05."], "structure": {"cell": {"a": 5.54, "b": 7.727, "c": 5.4}, "sites": [["Na", "4c", 0.0469, 0.25, 0.488], ["Mg", "4a", 0, 0, 0], ["F", "4c", 0.4707, 0.25, 0.5901], ["F", "8d", 0.2064, 0.5473, 0.7041]], "relaxed_in": "AM05", "starting_structure": "a measured one from the Crystallography Open Database"}, "values": {"bulk_modulus_in_GPa": 68, "shear_modulus_in_GPa": 42, "Young's_modulus_in_GPa": 104}, "notes_on_the_results": {"notes": ["Elastic constants in GPa (atoms relaxed under strains of about 1%, x along a and y in the plane of a and b): C₁₁ = 129, C₁₂ = 38.3, C₁₃ = 45.8, C₂₂ = 128, C₂₃ = 34.6, C₃₃ = 117, C₄₄ = 38.5, C₅₅ = 43.9, C₆₆ = 42.4.", "A polycrystal, by Hill's mean: bulk modulus 67.8 GPa, shear modulus 41.8 GPa, Young's modulus 104 GPa, Poisson's ratio 0.24."]}, "run_times": {"this_calculation": ["The learned potential PET-OMat, finite-difference Hessian to precondition DFT's relaxation, 7 runs (20 atoms): 12 to 16 s each on 4 vCPUs (AMD EPYC), summing to 1.8 min.", "VASP, AM05 relaxation in a fixed cell for the elastic constants, 7 runs (20 atoms, 90 k-points): from 1.7 min (2 steps) to 4.6 min (3 steps) on 32 vCPUs, summing to 19 min.", "Together these used 10 vCPU-hours."]}}